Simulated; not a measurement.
{"formula": "BiZrNbO6", "space_group": "P-31c", "property": "orbital make-up of the electronic states", "method": {"name": "r²SCAN, with Löwdin's projections of the states", "program": "our DFT code", "known_error": "In our tests on 61 crystals, our DFT code and VASP agreed within 0.05 eV on a centre and 1 point on a share nine times in ten, but another choice of orbitals often changes a share by 10 to 60% of itself, and typically moves a centre by 0.1 eV, or by 0.3 for an early metal's d and 0.7 for a metal's p."}, "notes": ["Our DFT code projects the states on free atoms' orbitals, made orthogonal by Löwdin's method, and our own script averages over energy, so counts and shares are approximate.", "A shell's centre is the mean energy of the middle 80% of its filled states, over all its element's atoms, and its marks are the means around their 10% and 90% points. Its count includes its share of the bonds, so a formally empty shell has one too.", "What a shell has below the lowest energy that is counted, as in the 2s bands of N, O and F, is left out, so its count can be short.", "Energies are from the valence-band top, and states are counted down to −12 eV, or −17 for Bi 6s. A shell may have gaps between its marks, so its centre is a mean and needn't be a level. Weight in a distant band can pull a mark far out, and the centre too.", "The shares of the highest filled and the lowest empty state are means over any states that are degenerate with them. Those within 0.3 eV can differ, since a flatter band nearby can outweigh that state.", "The rest of the states lies in shells that aren't named, such as most elements' outer s, or in no orbital, as between the atoms. Most metals' empty p shells aren't projected on, so their neighbours' counts and shares take in part of that weight.", "These states are calculated without spin–orbit coupling, which would split Bi 6p.", "The remaining notes are on the crystal's structure and ground state.", "With spin–orbit coupling a gap in r²SCAN is usually too narrow, so it needn't be nearer the real one than the gap without."], "structure": {"cell": {"a": 5.42, "c": 9.764}, "sites": [["Bi", "2b", 0, 0, 0], ["Zr", "2c", "1/3", "2/3", 0.25], ["Nb", "2d", "2/3", "1/3", 0.25], ["O", "12i", 0.0141, 0.3699, 0.6389]], "relaxed_in": "r²SCAN", "starting_structure": "a calculated one from the Alexandria database"}, "values": {"filled_shells": {"Bi 6s": {"electrons_per_atom": 1.8, "centre_eV": -8.69, "lower_mark_eV": -10.1, "upper_mark_eV": -1.2}, "Bi 6p": {"electrons_per_atom": 1.1, "centre_eV": -4.66, "lower_mark_eV": -5.7, "upper_mark_eV": -2.6}, "Zr 4d": {"electrons_per_atom": 1.7, "centre_eV": -4.12, "lower_mark_eV": -5.6, "upper_mark_eV": -2.3}, "Nb 4d": {"electrons_per_atom": 2.5, "centre_eV": -4.62, "lower_mark_eV": -5.6, "upper_mark_eV": -2.9}, "O 2p": {"electrons_per_atom": 4.9, "centre_eV": -3.23, "lower_mark_eV": -5.3, "upper_mark_eV": -1.6}}, "shares_within_0.3_eV_of_the_valence_band_top_percent": {"O 2p": 79, "Bi 6s": 17, "Nb 4d": 1, "the rest": 3}, "shares_within_0.3_eV_of_the_conduction_band_bottom_percent": {"Nb 4d": 54, "Bi 6p": 24, "O 2p": 11, "Zr 4d": 6, "the rest": 5}, "shares_of_the_highest_filled_state_percent": {"O 2p": 80, "Bi 6s": 18, "the rest": 2}, "shares_of_the_lowest_empty_state_percent": {"Nb 4d": 54, "Bi 6p": 27, "O 2p": 8, "Zr 4d": 6, "the rest": 4}}, "ground_state": {"method": "r²SCAN", "program": "our DFT code", "energy_above_hull_meV_per_atom": 77, "magnetic_order": "none"}, "notes_on_the_results": {"notes": ["The remaining notes are on the crystal's structure and ground state.", "Without spin–orbit coupling, a wide gap in r²SCAN of an oxide of Bi is typically within about 10% of the measured edge of absorption."]}, "run_times": {"this_property": ["Our DFT code, r²SCAN single point with density of states (18 atoms, 108 k-points, 864-point k-mesh for the density of states): 18 s on 16 vCPUs (AMD EPYC)."]}}